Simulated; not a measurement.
{"formula": "Pt2Sb", "space_group": "Cmc2_1", "property": "Bader charges", "method": {"name": "r²SCAN, with Bader's analysis of the density", "program": "our DFT code", "known_error": "In our tests on over 100 crystals, our DFT code's and VASP's mean charges of an element differed by 0.01 e in the median, and by about 0.3 e at most, in perchlorates, where our DFT code's match a calculation with all the electrons."}, "notes": ["Sites are numbered by element in the order of the structure's list, and are given only where an element's atoms differ by 0.05 e or more.", "A Bader charge is not an oxidation state: in a salt it's usually smaller, and in an alloy it also counts how the atoms share the space.", "Our own script averages the atoms' charges, and gives any maximum of the density on a bond between two like atoms of a non-metal or metalloid to those atoms.", "Electrons between the atoms, as in an electride, count as an atom's unless the density has a maximum there.", "The values leave out spin–orbit coupling."], "values": {"mean_charges_e": {"Pt": -0.46, "Sb": 0.92}, "charges_of_unlike_sites_e": {"Pt1": -0.35, "Pt2": -0.57}, "mean_basin_volumes_Å3": {"Pt": 18.9, "Sb": 17.4}}, "structure": {"cell": {"a": 3.712, "b": 11.09, "c": 5.363}, "sites": [["Pt", "4a", 0, 0.0268, 0], ["Pt", "4a", 0, 0.3636, 0.153], ["Sb", "4a", 0, 0.3155, 0.6684]], "relaxed_in": "r²SCAN", "starting_structure": "a calculated one from the Alexandria database"}, "ground_state": {"method": "r²SCAN", "program": "our DFT code", "energy_above_hull_meV_per_atom": 57, "magnetic_order": "none"}, "notes_on_the_results": {"notes": ["The remaining notes are on the crystal's structure and ground state.", "Another structure of this formula, one built by analogy with a form of PtSnSb, in space group Aea2, lies 51 meV per atom below the crystal."]}, "run_times": {"this_property": ["Our DFT code, r²SCAN single point with Bader charges (6 atoms, 900 k-points): 62 s on 4 vCPUs (Intel Xeon)."]}}